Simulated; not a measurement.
{"film": "Mo3Si", "face": "Mo₃Si(110)", "precursor": "MoCl4", "co_reactants": ["SiH2Cl2"], "about": "A calculated cycle of thermal atomic layer deposition (ALD), in growth on one face of the film itself, so it says nothing of nucleation on another material. Its values are calculated, and use a measurement only where they say so. The precursor and the process may never have been tried, and volatility wasn't calculated. * marks an adsorbed species, (g) a gas and (s) a solid. Formulas show which atoms are joined, and no multiple bonds.", "caveat": "In rev-vdW-DF2's tests of this slab with Cl, CO and an adatom, a finer k-mesh than the energies' moved an energy of adsorption by up to 0.008 eV (0.5%), a wider cell (where the site was the same) by 0.005 eV (0.3%), and more held layers by 0.05 eV (3.1%), where the percentages are of those energies' mean size.", "series": ["Thermal ALD on Mo₃Si(110) with SiH2Cl2, in which the metal's precursor changes", "Thermal ALD on Mo₃Si(110) from MoCl4, in which the co-reactant changes", "Thermal ALD from MoCl4 and SiH2Cl2, in which the film or its face changes"], "conditions": "MoCl4 at 10 Pa for 2 s, then SiH2Cl2 at 100 Pa for 10 s, each followed by 5 s in vacuum. Single MoCl4 units are in equilibrium with larger molecules, which are taken to land as such units with no barrier.", "method": {"slab": "The slab was cut from the crystal at rev-vdW-DF2's lattice (a = 4.891 Å), and is 6.7 Å thick, with its lowest 44% of atoms held and Si outermost. In rev-vdW-DF2 it had the lowest surface energy of 15 endings of 5 low-index faces that aren't polar, each in its smallest cell, at chemical potentials midway between those of the film's equilibria with its two neighbouring solids.", "dft": "Plane-wave PAW DFT in our DFT code. Each adsorbed fragment and each step was calculated alone on a slab about 11 to 14 Å wide. Learned potentials proposed poses and paths, and rev-vdW-DF2 gave the structures and the adsorbates' harmonic vibrations. r²SCAN+rVV10, optB88-vdW and RPBE are single points on those. optB88-vdW is close kin to rev-vdW-DF2, so their agreement shows little. RPBE has no dispersion, and can leave a molecule unbound on those structures, which acts as a false barrier to its landing, so its kinetics means little for bulky precursors.", "network": "The steps were listed by rule: the loss of each ligand, the scissions of small fragments, chosen transfers of H and of ligands, and the ways to volatile products. A step outside that list may be faster. A metal complex or silane that any of our cycles doses is taken only in the pose in which it lands, even where a step makes it on the face. Some have a form that is lower by 0.2 to about 2 eV, so such a step can be far too slow.", "rates": "Harmonic transition-state theory, on the adsorbates' own modes less a saddle's lowest, with those under 50 cm⁻¹ raised to that, and ideal gases with their full entropy. There's no tunnelling, and equivalent paths count once. Diffusion and a molecule's landing in its adsorbed state are assumed to have no barrier. An atom joins or leaves a solid, with no barrier, as a bare adatom. On a flat face a lone one usually lies well above the solid, so the last ligand may leave more easily at a real step or island. A metal atom can also do so with one of the face's O, as at a kink, and in a further run with one halogen. Either can give etching, which may or may not be real. Where DFT's layers of a compound film's own elements, or of Al or Zn, gather into islands, atoms also pass straight between those and the solids, which can speed etching as well as growth, though a step's values are a lone adatom's. Other atoms first have to leave theirs.", "simulation": "Our own mean-field rate equations, with 15 sites a nm² and nothing fitted to measurements, ran from the clean face for up to 100 cycles. Residues can go on building up for thousands, so even a growth that isn't marked as still changing may later fall, or stop. By-products never return, one with a metal, Si or B but no C or H leaves no faster than its vapour pressure in that functional allows (where it isn't also a reactant, and the calculated solids and 100 Pa of O2 can make it up; RPBE's is often many powers of ten above the others', and can give false etching), and the face keeps its structure. In a cycle, residues stay on top and block the face, and a solid that their chemical potentials favour is only noted. The precursor was also run by itself, on the steps that all its cycles on this face share, and once more with its metal's carbides, nitrides, oxides and phosphides free to grow and one atomic layer of the film within reach. Any carbon of its own can also become graphite, with no barrier, in a third such run, and in no other. In those three its own O, and its N except on a nitride, are crowded as its other fragments are. No other solid has a surface of its own, so the model can miss the growth of an oxide that ends a real window. The cycles ended sooner only where they repeated exactly, or were very slow to integrate. Any others are marked as still changing if their deposit varied by over 5% plus 0.005 atoms a nm² in the last 30, unless they swing. A swing's mean can depend on the time steps. The metal and each calculated compound of the film's two elements can grow, with no barrier to nucleation or to mixing, though a bare metal atom reaches a compound only through its pure solid, and one atomic layer of the earlier film can react in each cycle, or in the whole of a reactant's run by itself. Many windows rest on that depth. Si or B that nothing takes up stays adsorbed, so its dose limits itself by assumption. Bare foreign adatoms that are under 1e-20 a site name no solid, unless the face also holds islands of them, or bare carbon chains.", "crowding": "A fragment's binding weakens as in DFT's layers of it, or of one with the same two or more atoms other than H, and steeply beyond the densest, which a small cell can make too sharp for a large ligand. Any other, and NH3, is raised by the layer's spreading pressure times its van der Waals footprint, and if it's volatile by at most its binding. Any attraction in DFT's layers is left out, unless single atoms gather into islands. A gas with a calculated vapour pressure counts as volatile above 1e-4 Pa, a sharp switch that can itself start or stop the growth. Only this cycle's own layers lend their curves, so another cycle on this face may crowd the same fragment differently. A molecule that may lie on top of the layer takes almost no room, so one that evaporates slowly can pile up past a layer. A metal complex's saddle is raised as its reactants are, and any other by the mean of its two sides. There are no hydrogen bonds between unlike species, so NH3 and H2O are hindered too much. In 5678 of our rev-vdW-DF2 calculations of a fragment or a saddle in a layer of another, made after this rule was chosen, the mean rise was 0.52 eV, and 0.80 eV by this rule, whose mean error was 0.50 eV (77% of the rises' mean size). 40% of those layers were of O, CO, Cl or F, and 75% on pure metals. A full layer can jam, since a step's products need their whole size in it, which can give a false lack of growth. Growth can be very sensitive to those sizes: making one residue 7% smaller cut one cycle's a hundredfold, and giving fragments that differ only in H their own sizes, in place of one, moved some onsets by over 200 K, in several functionals alike. The model also assumes that H crowds only H, that bare metal atoms crowd only each other, that a co-reactant's own O, N, halogen, Si, B, Al or Zn species crowd only each other (but for O beside a halide or oxide precursor), and that all the rest crowd each other. In DFT's layers those groups do crowd each other. The assumption stands in for a real layer's defects and for reactions on top of it, so the groups' amounts can add up to more than a real face holds. One further run has a single group."}, "checks_against_measurements": ["This model missed our pass mark against published processes (70% of each outcome right, and temperatures within 50 K, better than guessing their median and 75% in order). So did an earlier version, whose cases guided its changes. It ran at its own doses, on flat faces, and is fitted to no case, but wasn't built blind to any. Growth counted, self-limited or not, at any temperature that the paper tried, unless one foreign solid stayed favoured. The figures are rev-vdW-DF2's. Its new cases are too few for a pass. Of 6 processes that grew the metal, it grew it in 3, but all of those are just old cases with one more dose. In 6 that grew an oxide or a nitride, it grew no metal, but nothing else either. For 7 precursors, its temperatures of decomposition were a mean 219 K from the published ones (42% of the absolute temperature; +162 K with its sign), or 120 K (23%; +40 K) if their carbon can become graphite, against 85 K for guessing their median. Many of the published ones are only upper bounds, and one is disputed. On the old cases, which are no test of the changes, it grew the metal in 19 of the 24 that did (RPBE in 4, and rev-vdW-DF2 in 2 if every adsorbate crowds every other), and wrongly in 3 of the 11 that didn't. It was off by 78 K (16%; +58 K) in 18 lowest reported temperatures of growth, against 47 K for guessing, and by 267 K (50%; +255 K) in 8 of decomposition, or 126 K (24%; +37 K) with graphite, against 86 K. Temperatures outside 50 to 650 °C count as those ends, and without graphite 9 of the 15 precursors didn't decompose below 650 °C. Most of the processes that grew the metal burn the ligands of Ru, Rh or Ir, and none confirms the model's growth from a chloride, or of a silicide or an aluminide.", "Against the tabulated enthalpies of 26 whole reactions of 12 precursors (halides, carbonyls and RuO₄), for each molecule of precursor, the mean absolute error was 1.57 eV (47% of the mean size) in rev-vdW-DF2, 1.59 (47%) in r²SCAN+rVV10, 1.94 (57%) in optB88-vdW and 1.76 (52%) in RPBE. Every one was too far uphill in every method, so the methods' spread doesn't show this error. VASP repeated three of them in all but RPBE, and was a further 0.05 to 0.36 eV uphill (2% to 13% of the error). In rev-vdW-DF2, 93 differences between them of over 0.3 eV (5.1 on average) were 15% off, and 95% had the right sign. So rev-vdW-DF2 missed our pass mark (0.5 eV and 15%). For 3 that burn two precursors' ligands, the mean absolute error was 5.53 eV (8.9% of the mean size) in rev-vdW-DF2, 4.46 (7.1%) in r²SCAN+rVV10, 5.67 (9.1%) in optB88-vdW and 4.88 (7.8%) in RPBE. So rev-vdW-DF2 missed our pass mark (the same).", "Against 15 barriers of small molecules on Ru, Rh, Ir and NiAl, derived from measurements (three are those of functionals that match molecular beams, one of them RPBE), the mean absolute error was 0.41 eV (46% of the mean size) in rev-vdW-DF2, 0.50 (55%) in r²SCAN+rVV10, 0.35 (39%) in optB88-vdW and 0.16 (18%) in RPBE. On average rev-vdW-DF2 put the 7 from the gas 0.56 eV (77%) too low, the 5 splittings on the surface 0.29 eV (31%) too low and the 3 recombinations 0.28 eV (22%) too high. In rev-vdW-DF2, 29 differences between them of over 0.2 eV (0.87 on average) were 58% off, and 86% had the right sign. So rev-vdW-DF2 missed our pass mark (0.2 eV and 25%, with differences under 50% off and 85% right in sign). RPBE met it. Trends between faces are barely tested. No measured case had a halogen, a precursor or a large ligand, or was on Mo or a silicide.", "Against 9 binding energies of H, O and small molecules on Ru, Rh and Ir, derived from measurements, the mean absolute error was 0.33 eV (29% of the mean size) in rev-vdW-DF2, 0.49 (43%) in r²SCAN+rVV10, 0.33 (29%) in optB88-vdW and 0.29 (25%) in RPBE. In rev-vdW-DF2, all of them were too strong. RPBE's error is mostly that of NH₃ and two alkanes, which it binds too weakly or not at all. In rev-vdW-DF2, 7 differences between them of over 0.2 eV (0.61 on average) were 25% off, and 100% had the right sign. So rev-vdW-DF2 missed our pass mark (0.2 eV and 25%, with differences under 50% off and 85% right in sign). Trends between faces are barely tested. No measured case had a halogen, a precursor or a large ligand, or was on Mo or a compound."], "this_network": {"fragments": 25, "steps": {"with a saddle": 30, "with no saddle on their lowest proposed path": 1, "with an estimated top": 1, "dropped, since a fragment of theirs falls apart by itself": 1}, "layers": 7}, "how_steps_are_given": "Each functional's list is the reaction energy and the barrier (electronic, in eV), and log10 of the rate constant per second at 200, 300 and 400 °C. All are for the bare face, and count from reactants that lie apart, so crowding changes them. A rate is the constant times each reactant's coverage, and a landing's is for one site at its dose's pressure. The bonds and the prefactor are rev-vdW-DF2's, and the prefactor goes with the electronic barrier at 300 °C. The lists of fastest steps rank only scissions, chosen transfers and desorption, and not additions or most other reverse steps, which may be faster.", "cycle": {"simulation": "rev-vdW-DF2's at 250 °C", "outcome": "self-limited growth, off the film's composition; a dose converts or removes nearly all of the main solid within reach, so the amounts may depend on that assumed depth", "its last cycle's balance for each Mo atom, to two figures, without traces but with side reactions, which an endless supply of gas can make huge": "MoCl4(g) + 190 SiH2Cl2(g) → MoSi2(s) + 3.3 SiCl4(g) + 0.64 SiHCl3(g) + 180 SiCl2(g) + 190 H2(g) + 0.83 HCl(g)", "route": "One closed route along that cycle's net flows, for one unit of MoSi2. Others run beside it, so its net reaction needn't be the balance.", "net": {"reaction": "MoCl4(g) + 6 SiH2Cl2(g) → MoSi2(s) + 4 SiCl4(g) + 6 H2(g)", "electronic energy, and free energy at 200, 300 and 400 °C with each gas at 1 bar, in eV": {"rev-vdW-DF2": [-4.43, -5.27, -5.4, -5.54], "r²SCAN+rVV10": [-4.32, -5.16, -5.29, -5.43], "optB88-vdW": [-3.73, -4.58, -4.71, -4.85], "RPBE": [-3.16, -4.0, -4.13, -4.27]}, "agreement": "The functionals agree on the sign at 300 °C, where they differ by up to 1.27 eV, or 26% of its mean size.", "by_other_methods": {"about": "Enthalpy at 298 K, partly from measurement. The gases and the solid's free atoms are in each method, in Gaussians, with rev-vdW-DF2's vibrations. The atoms condense by their elements' measured enthalpies of sublimation (CRC Handbook, 2000), and a compound forms from its elements in rev-vdW-DF2. It has no spin–orbit coupling, whose lowering of a heavy atom would put deposition further downhill. No rate or simulation uses it. Against the tabulated enthalpies of 12 reductions of gaseous halides and oxides by H₂, the mean absolute error was 0.46 eV (20% of the mean size) in ωB97M-V, 0.55 (23%) in ωB97M(2) and 0.35 (15%) in CCSD(T). So ωB97M-V missed our pass mark (0.5 eV and 15%). On the 26 reactions by which the slabs' methods were checked, the mean absolute error was 0.72 eV (21% of the mean size) in ωB97M-V, 0.85 (25%) in ωB97M(2) and 0.32 (9.4%) in CCSD(T). On the 3 that burn ligands, the mean absolute error was 1.68 eV (2.7% of the mean size) in ωB97M-V, 1.68 (2.7%) in ωB97M(2) and 0.32 (2.1%) in CCSD(T) (on the 1 that gave a value). No scored case had Rh or Ir.", "enthalpy_at_25_°C_eV": {"CCSD(T)": -5.75, "ωB97M-V": -5.53, "ωB97M(2)": -5.3}}}, "doses": [{"dose": "MoCl4", "sum": "MoCl4(g) + Si* → Mo(s) + SiCl4(g)", "steps": [{"step": "MoCl4(g) → MoCl4*", "rev-vdW-DF2": [-3.28, 0.0, 3.7, 3.7, 3.6], "r²SCAN+rVV10": [-2.98, 0.0, 3.7, 3.7, 3.6], "optB88-vdW": [-3.21, 0.0, 3.7, 3.7, 3.6], "RPBE": [-1.45, 0.0, 3.7, 3.7, 3.6]}, {"step": "MoCl4* → MoCl3* + Cl*, with no saddle by assumption", "note": "Many starts of MoCl4* fell apart as they relaxed on the learned potential PET-MAD, so the simulation lets it split and rejoin with no saddle, beside any path that has one. DFT didn't test that.", "reaction_energy_eV": {"rev-vdW-DF2": -0.46, "r²SCAN+rVV10": -0.47, "optB88-vdW": -0.4, "RPBE": -0.43}}, {"step": "MoCl3* → MoCl2* + Cl*", "note": "Its lowest proposed path had no saddle. Any further barrier is the height of a pose on that path over the lowest one.", "rev-vdW-DF2": [0.0, 0.2, 11.2, 11.7, 12.0], "r²SCAN+rVV10": [-0.02, 0.22, 11.0, 11.5, 11.9], "optB88-vdW": [0.01, 0.2, 11.2, 11.7, 12.0], "RPBE": [-0.05, 0.2, 11.2, 11.6, 12.0], "log10_prefactor": 13.4}, {"step": "MoCl2* → MoCl* + Cl*", "rev-vdW-DF2": [0.21, 0.35, 9.5, 10.2, 10.6], "r²SCAN+rVV10": [0.24, 0.43, 8.7, 9.4, 10.0], "optB88-vdW": [0.21, 0.33, 9.7, 10.3, 10.8], "RPBE": [-0.05, 0.15, 11.7, 11.9, 12.1], "bonds_at_the_saddle": "Mo–Cl 4.00 Å", "log10_prefactor": 13.2}, {"step": "MoCl* → Mo* + Cl*", "rev-vdW-DF2": [0.91, 0.98, 1.8, 3.6, 4.9], "r²SCAN+rVV10": [1.0, 1.1, 0.5, 2.6, 4.0], "optB88-vdW": [0.93, 0.98, 1.8, 3.6, 4.9], "RPBE": [1.07, 1.15, 0.0, 2.1, 3.6], "bonds_at_the_saddle": "Mo–Cl 4.04 Å", "log10_prefactor": 12.3}, {"step": "Cl* + Si* → SiCl*", "rev-vdW-DF2": [0.14, 0.37, 8.5, 9.2, 9.6], "r²SCAN+rVV10": [0.07, 0.43, 7.8, 8.7, 9.2], "optB88-vdW": [0.07, 0.35, 8.7, 9.4, 9.8], "RPBE": [-0.12, 0.26, 9.6, 10.1, 10.5], "bonds_at_the_saddle": "Si–Cl 2.30 Å", "log10_prefactor": 12.5}, {"step": "SiCl* + Cl* → SiCl2*", "rev-vdW-DF2": [-0.01, 0.41, 8.0, 8.8, 9.3], "r²SCAN+rVV10": [0.02, 0.48, 7.3, 8.2, 8.8], "optB88-vdW": [-0.05, 0.39, 8.2, 9.0, 9.5], "RPBE": [0.03, 0.33, 8.8, 9.5, 9.9], "bonds_at_the_saddle": "Cl–Si 2.25 Å", "log10_prefactor": 12.4}, {"step": "SiCl2* + Cl* → SiCl3*", "rev-vdW-DF2": [-0.09, 0.25, 10.3, 10.8, 11.1], "r²SCAN+rVV10": [-0.09, 0.33, 9.4, 10.0, 10.5], "optB88-vdW": [-0.14, 0.22, 10.6, 11.0, 11.3], "RPBE": [-0.15, 0.29, 9.8, 10.4, 10.8], "bonds_at_the_saddle": "Si–Cl 3.01 Å", "log10_prefactor": 12.9}, {"step": "SiCl3* + Cl* → SiCl4*", "note": "Its top is the highest of several saddles.", "rev-vdW-DF2": [1.21, 1.47, -3.3, -0.5, 1.4], "r²SCAN+rVV10": [1.04, 1.39, -2.5, 0.1, 2.0], "optB88-vdW": [1.14, 1.47, -3.3, -0.5, 1.4], "RPBE": [0.78, 1.41, -2.6, 0.0, 1.9], "bonds_at_the_saddle": "Si–Cl 2.14 Å", "log10_prefactor": 12.4}, {"step": "SiCl4* → SiCl4(g)", "rev-vdW-DF2": [0.43, 0.43, 11.7, 12.3, 12.7], "r²SCAN+rVV10": [0.47, 0.47, 11.3, 11.9, 12.4], "optB88-vdW": [0.54, 0.54, 10.6, 11.3, 11.9], "RPBE": [-0.3, 0.0, 13.0, 13.1, 13.1], "log10_prefactor": 16.1}, {"step": "Mo* → Mo(s)", "reaction_energy_eV": {"rev-vdW-DF2": -1.19, "r²SCAN+rVV10": -1.27, "optB88-vdW": -1.19, "RPBE": -1.09}}]}, {"dose": "SiH2Cl2", "sum": "Mo(s) + 6 SiH2Cl2(g) → MoSi2(s) + 3 SiCl4(g) + 6 H2(g) + Si*", "steps": [{"step": "SiH2Cl2(g) → SiH2Cl2*", "times": "6", "rev-vdW-DF2": [-1.57, 0.0, 4.9, 4.9, 4.8], "r²SCAN+rVV10": [-1.67, 0.0, 4.9, 4.9, 4.8], "optB88-vdW": [-1.44, 0.0, 4.9, 4.9, 4.8], "RPBE": [-0.77, 0.0, 4.9, 4.9, 4.8]}, {"step": "SiH2Cl2* → SiHCl2* + H*", "times": "6", "rev-vdW-DF2": [0.22, 0.22, 10.9, 11.4, 11.7], "r²SCAN+rVV10": [0.29, 0.29, 10.2, 10.7, 11.2], "optB88-vdW": [0.22, 0.22, 10.9, 11.3, 11.7], "RPBE": [0.24, 0.24, 10.7, 11.2, 11.6], "bonds_at_the_saddle": "Si–H 2.28 Å", "log10_prefactor": 13.3}, {"step": "SiHCl2* → SiHCl* + Cl*", "times": "3", "rev-vdW-DF2": [-0.02, 0.18, 10.6, 10.9, 11.2], "r²SCAN+rVV10": [-0.05, 0.18, 10.6, 10.9, 11.2], "optB88-vdW": [0.02, 0.21, 10.3, 10.7, 10.9], "RPBE": [0.07, 0.21, 10.3, 10.6, 10.9], "bonds_at_the_saddle": "Si–Cl 2.57 Å", "log10_prefactor": 12.5}, {"step": "SiHCl2* → SiCl2* + H*", "times": "3", "rev-vdW-DF2": [0.18, 0.4, 9.1, 9.8, 10.3], "r²SCAN+rVV10": [0.17, 0.36, 9.6, 10.2, 10.7], "optB88-vdW": [0.24, 0.45, 8.6, 9.4, 9.9], "RPBE": [0.36, 0.54, 7.7, 8.7, 9.3], "bonds_at_the_saddle": "Si–H 1.99 Å", "log10_prefactor": 13.4}, {"step": "SiHCl* → SiCl* + H*", "times": "3", "rev-vdW-DF2": [0.21, 0.21, 10.8, 11.3, 11.6], "r²SCAN+rVV10": [0.2, 0.2, 11.0, 11.4, 11.7], "optB88-vdW": [0.26, 0.26, 10.3, 10.8, 11.2], "RPBE": [0.26, 0.26, 10.3, 10.8, 11.2], "bonds_at_the_saddle": "Si–H 2.40 Å", "log10_prefactor": 13.1}, {"step": "SiCl* → Cl* + Si*", "times": "3", "rev-vdW-DF2": [-0.14, 0.24, 10.0, 10.4, 10.7], "r²SCAN+rVV10": [-0.07, 0.36, 8.7, 9.3, 9.8], "optB88-vdW": [-0.07, 0.27, 9.6, 10.1, 10.5], "RPBE": [0.12, 0.39, 8.4, 9.1, 9.6], "bonds_at_the_saddle": "Si–Cl 2.30 Å", "log10_prefactor": 12.5}, {"step": "SiCl2* + Cl* → SiCl3*", "times": "3", "values": "as above"}, {"step": "SiCl3* + Cl* → SiCl4*", "times": "3", "values": "as above"}, {"step": "SiCl4* → SiCl4(g)", "times": "3", "values": "as above"}, {"step": "5/3 Mo(s) + Si* → 1/3 Mo5Si3(s)", "times": "3/5", "reaction_energy_eV": {"rev-vdW-DF2": -0.64, "r²SCAN+rVV10": -0.76, "optB88-vdW": -0.61, "RPBE": -0.73}}, {"step": "1/7 Mo5Si3(s) + Si* → 5/7 MoSi2(s)", "times": "7/5", "reaction_energy_eV": {"rev-vdW-DF2": -0.2, "r²SCAN+rVV10": -0.25, "optB88-vdW": -0.17, "RPBE": -0.26}}, {"step": "2 H* → H2*", "times": "6", "rev-vdW-DF2": [-0.2, 0.04, 13.0, 13.1, 13.1], "r²SCAN+rVV10": [-0.16, 0.1, 13.0, 13.1, 13.1], "optB88-vdW": [-0.27, 0.0, 13.0, 13.1, 13.1], "RPBE": [-0.3, 0.0, 13.0, 13.1, 13.1], "bonds_at_the_saddle": "H–H 1.39 Å", "log10_prefactor": 13.4}, {"step": "H2* → H2(g)", "times": "6", "rev-vdW-DF2": [0.38, 0.38, 11.6, 12.2, 12.5], "r²SCAN+rVV10": [0.45, 0.45, 10.9, 11.5, 12.0], "optB88-vdW": [0.32, 0.32, 12.2, 12.6, 12.9], "RPBE": [0.16, 0.16, 13.0, 13.1, 13.1], "log10_prefactor": 15.5}]}]}, "competing_reactions": {"fastest_steps_of_each_reactant_and_ligand": {"MoCl4*": [{"step": "MoCl4* → MoCl3* + Cl*, with no saddle by assumption", "values": "as above"}, {"step": "MoCl4* → MoCl3* + Cl*", "rev-vdW-DF2": [-0.46, 0.12, 11.7, 11.9, 12.1], "r²SCAN+rVV10": [-0.47, 0.12, 11.7, 11.9, 12.1], "optB88-vdW": [-0.4, 0.17, 11.1, 11.4, 11.7], "RPBE": [-0.43, 0.19, 10.9, 11.3, 11.5], "bonds_at_the_saddle": "Mo–Cl 2.88 Å", "log10_prefactor": 13.0}, {"step": "MoCl4* + Si* → MoCl3* + SiCl*", "rev-vdW-DF2": [-0.32, 0.56, 7.0, 8.1, 8.8], "r²SCAN+rVV10": [-0.39, 0.62, 6.4, 7.6, 8.4], "optB88-vdW": [-0.33, 0.57, 6.9, 8.0, 8.7], "RPBE": [-0.55, 0.41, 8.6, 9.4, 9.9], "bonds_at_the_saddle": "Mo–Cl 3.43 Å, Cl–Si 2.50 Å", "log10_prefactor": 13.0}, {"step": "MoCl4* → MoCl4(g)", "rev-vdW-DF2": [3.28, 3.28, -15.5, -9.6, -5.4], "r²SCAN+rVV10": [2.98, 2.98, -12.2, -6.9, -3.2], "optB88-vdW": [3.21, 3.21, -14.7, -9.0, -4.9], "RPBE": [1.45, 1.45, 4.1, 6.5, 8.3], "log10_prefactor": 19.3}], "SiH2Cl2*": [{"step": "SiH2Cl2* → SiHCl2* + H*", "values": "as above"}, {"step": "SiH2Cl2* → SiH2Cl* + Cl*", "rev-vdW-DF2": [0.11, 0.31, 9.3, 9.9, 10.3], "r²SCAN+rVV10": [0.23, 0.32, 9.3, 9.8, 10.3], "optB88-vdW": [0.04, 0.33, 9.1, 9.7, 10.1], "RPBE": [0.17, 0.35, 9.0, 9.6, 10.0], "bonds_at_the_saddle": "Si–Cl 2.72 Å", "log10_prefactor": 12.6}, {"step": "SiH2Cl2* → SiH2Cl2(g)", "rev-vdW-DF2": [1.57, 1.57, 0.8, 3.6, 5.5], "r²SCAN+rVV10": [1.67, 1.67, -0.3, 2.7, 4.8], "optB88-vdW": [1.44, 1.44, 2.1, 4.7, 6.5], "RPBE": [0.77, 0.77, 9.3, 10.6, 11.5], "log10_prefactor": 17.3}]}, "the_precursor_alone": {"about": "One dose and purge of the precursor on the clean face at 400 °C, in rev-vdW-DF2's simulation.", "gases_given_off_less_taken_up_per_nm2": {"MoCl4(g)": -5.7, "SiCl4(g)": 3.8, "MoCl3(g)": 0.025}, "left_on_each_nm2": {"Cl*": 5.3, "MoCl3*": 0.68, "MoCl2*": 0.18}, "one_of_its_routes": "MoCl4(g) → Mo(s) + 4 Cl*", "steps": [{"step": "MoCl4(g) → MoCl4*", "values": "as above"}, {"step": "MoCl4* → MoCl3* + Cl*, with no saddle by assumption", "values": "as above"}, {"step": "MoCl3* → MoCl2* + Cl*", "values": "as above"}, {"step": "MoCl2* → MoCl* + Cl*", "values": "as above"}, {"step": "MoCl* → Mo* + Cl*", "values": "as above"}, {"step": "Mo* → Mo(s)", "values": "as above"}]}, "by_thermodynamics": {"about": "Each reactant's most favourable overall reaction by itself or with the film, whatever its rate, among the calculated solids and this network's gases, by rev-vdW-DF2's free energy at 300 °C.", "MoCl4": {"reaction": "1/5 Mo3Si(s) + MoCl4(g) → 8/5 MoCl2(s) + 1/5 SiCl4(g)", "electronic energy, and free energy at 200, 300 and 400 °C with each gas at 1 bar, in eV": {"rev-vdW-DF2": [-2.3, -1.29, -1.09, -0.89], "r²SCAN+rVV10": [-2.2, -1.19, -0.99, -0.8], "optB88-vdW": [-2.41, -1.4, -1.2, -1.01], "RPBE": [-1.04, -0.03, 0.17, 0.37]}, "agreement": "The functionals disagree on the sign at 300 °C, where they differ by up to 1.37 eV, or 159% of its mean size."}, "SiH2Cl2": {"reaction": "5/8 Mo3Si(s) + SiH2Cl2(g) → 3/8 Mo5Si3(s) + 1/2 SiCl4(g) + H2(g)", "electronic energy, and free energy at 200, 300 and 400 °C with each gas at 1 bar, in eV": {"rev-vdW-DF2": [-0.46, -0.65, -0.68, -0.71], "r²SCAN+rVV10": [-0.47, -0.66, -0.69, -0.73], "optB88-vdW": [-0.36, -0.55, -0.58, -0.62], "RPBE": [-0.33, -0.52, -0.55, -0.58]}, "agreement": "The functionals agree on the sign at 300 °C, where they differ by up to 0.14 eV, or 22% of its mean size."}}, "decomposition_in_the_gas": {"method": "Single points in Gaussian bases in our DFT code, on PBE0-D3(BJ) structures, for the single steps that a search with the learned potential OrbMol-v2 found likeliest. Saddles have transition-state theory's rates, and bonds that break without one a ceiling, from rejoining at every collision. The rates are for 10 Pa of the vapour in 100 Pa of N2, and are forward ones alone, so less is lost where the products rejoin. Surfaces, chains and routes of several steps aren't counted, and can be far faster. Against 5 measured rates of silanes' and aluminium alkyls' eliminations at high pressure, the rates were off by a mean factor of 18.1 in ωB97M-V, 19.8 in PBE0-D3(BJ) and 86.0 in r²SCAN-D4. As free-energy barriers, in ωB97M-V, 8 differences between them of over 0.2 eV (0.68 on average) were 29% off, and 100% had the right sign. So ωB97M-V missed our pass mark (tenfold, with differences under 50% off and 85% right in sign). No transition metal's rate was checked, nor the slowing at low pressure. These rates aren't in the simulation.", "MoCl4": {"fastest_at_400_°C": "MoCl4 → MoCl3 + Cl", "log10 of a ceiling on the calculated channels' forward rate per second at 200, 300 and 400 °C": {"ωB97M-V": [-19.1, -13.3, -9.4], "PBE0-D3(BJ)": [-20.2, -14.2, -10.2], "r²SCAN-D4": [-22.6, -16.1, -11.7], "ωB97M(2)": [-20.0, -14.1, -10.0], "CCSD(T)": [-18.8, -13.1, -9.2]}}, "SiH2Cl2": {"fastest_at_400_°C": "SiH2Cl2 → SiHCl + HCl", "log10 of the calculated channels' forward rate per second at 200, 300 and 400 °C": {"ωB97M-V": [-18.9, -13.3, -9.4], "PBE0-D3(BJ)": [-17.4, -12.1, -8.4], "r²SCAN-D4": [-18.2, -12.7, -8.9], "ωB97M(2)": [-19.7, -14.0, -10.0], "CCSD(T)": [-19.3, -13.6, -9.7]}}}}, "simulated_growth": {"about": "Simulated every 25 °C. Growth is the metal's atoms a nm² in the last cycle, and counts from 0.15. It's unlimited, as in chemical vapour deposition, if it's over 30 or if a dose of the precursor by itself still deposits over a quarter as much after 200 to 1,900 s of it, on the shared steps, which lack any traps or routes that this cycle's add. That deposit may then still be changing, by tenfold or more. What one reactant deposits otherwise is named at about that share, and etching is a net loss of the metal. Such rates assume an endless supply of gas. Self-limited growth needn't be saturated, since the cycle may clear the residues that stop a reactant by itself. A window is where growth is self-limited, the metal's share of the deposit is within 9 at.% of the film's, the precursor doesn't go on depositing with its residues, and no foreign solid is named. One is named only if it's favoured at the end of every dose (in unlimited growth, of the precursor's), among the elements and the incomplete set of compounds, nearly all binary, that were calculated. The face also has to hold over one atom a nm² of each of its foreign elements, even if only in whole ligands, so a solid may be favoured within a window too. Of several, the one that gains most for each of its atoms is named, though another may be more stable. All four functionals put every checked deposition from a halide, a carbonyl or RuO4 too far uphill, by about half of its enthalpy's mean size, so a lack of growth, or etching, may be false even where they agree.", "doubt": "In rev-vdW-DF2 at 175 to 400 °C a dose converts or removes nearly all of the main solid in the one layer within reach, so with a deeper reach it might go on.", "rev-vdW-DF2": {"outcomes": {"50 °C": "no growth of Mo3Si", "75 to 150 °C": "self-limited growth, off the film's composition", "175 to 650 °C": "self-limited growth, off the film's composition; a dose converts or removes nearly all of the main solid within reach, so the amounts may depend on that assumed depth"}, "°C": [100, 150, 200, 250, 300, 350, 400], "Mo in a cycle": [2.8, 7.0, 14, 22, 24, 24, 24], "Si in a cycle": [5.7, 14, 28, 44, 48, 49, 48], "Mo from the precursor alone": [0.014, 0.011, 0.019, 0, 0, 0, -0.0062], "at_50_°C_where_the_cycles_give_no_growth": {"left_on_each_nm2": {"Si*": 5.5, "MoCl*": 5.0, "SiCl*": 4.7, "MoCl2*": 0.13}, "most_limiting_step": "MoCl* → Mo* + Cl*, in the dose and purge of SiH2Cl2. Its barrier on the bare face is 0.98 eV. Made ten times faster both ways, it raises the growth a few cycles later from 0.11 to 0.91, the most of 15 tried that pile up no residue. Over the last 20 of 200 more cycles the mean growth is 0.91 with that haste, and 0.11 without. It makes a bare adatom, which real growth may not need."}}, "r²SCAN+rVV10": {"outcomes": {"50 to 75 °C": "no growth of Mo3Si", "100 to 200 °C": "self-limited growth, off the film's composition", "225 to 650 °C": "self-limited growth, off the film's composition; a dose converts or removes nearly all of the main solid within reach, so the amounts may depend on that assumed depth"}, "°C": [100, 150, 200, 250, 300, 350, 400], "Mo in a cycle": [0.2, 3.2, 9.3, 17, 24, 25, 26], "Si in a cycle": [0.39, 6.4, 18, 34, 49, 51, 51], "Mo from the precursor alone": [0, 0, 0.019, 0.025, 0, -0.0056, -0.05], "at_75_°C_where_the_cycles_give_no_growth": {"left_on_each_nm2": {"Si*": 8.0, "MoCl*": 4.3, "SiCl*": 4.0, "MoCl2*": 0.57}, "most_limiting_step": "MoCl* → Mo* + Cl*, in the dose and purge of SiH2Cl2. Its barrier on the bare face is 1.10 eV. Made ten times faster both ways, it raises the growth a few cycles later from 0.021 to 0.18, the most of 16 tried that pile up no residue. Over the last 20 of 200 more cycles the mean growth is 0.18 with that haste, and 0.021 without. It makes a bare adatom, which real growth may not need."}}, "optB88-vdW": {"outcomes": {"50 °C": "no growth of Mo3Si", "75 to 150 °C": "self-limited growth, off the film's composition", "175 to 650 °C": "self-limited growth, off the film's composition; a dose converts or removes nearly all of the main solid within reach, so the amounts may depend on that assumed depth"}, "°C": [100, 150, 200, 250, 300, 350, 400], "Mo in a cycle": [3.2, 6.9, 13, 20, 21, 20, 20], "Si in a cycle": [6.3, 14, 27, 39, 41, 41, 40], "Mo from the precursor alone": [0, 0.012, 0.018, 0, 0, 0, -0.013], "at_50_°C_where_the_cycles_give_no_growth": {"left_on_each_nm2": {"Si*": 7.6, "MoCl*": 5.1, "SiCl*": 3.4, "MoCl2*": 0.12}, "most_limiting_step": "MoCl* → Mo* + Cl*, in the dose and purge of SiH2Cl2. Its barrier on the bare face is 0.98 eV. Made ten times faster both ways, it raises the growth a few cycles later from 0.095 to 0.8, the most of 14 tried that pile up no residue. Over the last 20 of 200 more cycles the mean growth is 0.8 with that haste, and 0.095 without. It makes a bare adatom, which real growth may not need."}}, "RPBE": {"outcomes": {"50 to 100 °C": "no growth of Mo3Si", "125 to 175 °C": "self-limited growth, off the film's composition", "200 to 450 °C": "self-limited growth, off the film's composition; a dose converts or removes nearly all of the main solid within reach, so the amounts may depend on that assumed depth", "475 to 650 °C": "etching; a dose converts or removes nearly all of the main solid within reach, so the amounts may depend on that assumed depth"}, "°C": [100, 150, 200, 250, 300, 350, 400], "Mo in a cycle": [0.056, 2.7, 6.6, 6.6, 6.2, 6.3, 5.4], "Si in a cycle": [0.11, 5.5, 13, 13, 12, 13, 11], "Mo from the precursor alone": [0, 0, 0, -0.008, -0.096, "etches all within reach", "etches all within reach"], "at_100_°C_where_the_cycles_give_no_growth": {"left_on_each_nm2": {"Si*": 5.7, "MoCl*": 5.2, "SiCl*": 0.15}, "most_limiting_step": "MoCl* → Mo* + Cl*, in the dose and purge of SiH2Cl2. Its barrier on the bare face is 1.15 eV. Made ten times faster both ways, it raises the growth a few cycles later from 0.056 to 0.54, the most of 16 tried that pile up no residue. Over the last 20 of 200 more cycles the mean growth is 0.54 with that haste, and 0.056 without. It makes a bare adatom, which real growth may not need."}}, "rev-vdW-DF2, if every adsorbate crowds every other": {"50 to 75 °C": "no growth of Mo3Si", "100 to 175 °C": "self-limited growth, off the film's composition", "200 to 650 °C": "self-limited growth, off the film's composition; a dose converts or removes nearly all of the main solid within reach, so the amounts may depend on that assumed depth"}, "rev-vdW-DF2, if a metal atom can join or leave the film with one halogen, as at a kink": {"50 to 650 °C": "self-limited growth, off the film's composition; a dose converts or removes nearly all of the main solid within reach, so the amounts may depend on that assumed depth"}}, "one_simulated_cycle": {"about": "Cycle 8 of rev-vdW-DF2's simulation at 250 °C, on each nm². Only the largest amounts are given.", "doses": [{"dose": "MoCl4", "gases_given_off_less_taken_up": {"MoCl4(g)": -22, "SiCl4(g)": 16, "SiCl2(g)": 7.3}, "left_after_its_purge": {"Cl*": 4.2, "MoCl3*": 1.2, "SiCl3*": 0.57, "MoCl2*": 0.085}, "change_in_solids": {"Mo(s)": 25, "MoSi2(s)": -5.0, "Mo3Si(s)": 0.23}}, {"dose": "SiH2Cl2", "gases_given_off_less_taken_up": {"SiH2Cl2(g)": -4200, "H2(g)": 4100, "SiCl2(g)": 4000, "SiCl4(g)": 56, "HCl(g)": 18, "SiHCl3(g)": 14, "SiH3Cl(g)": 0.026}, "left_after_its_purge": {"Si*": 14, "Cl*": 0.73}, "change_in_solids": {"MoSi2(s)": 27, "Mo(s)": -25, "Mo3Si(s)": -0.23}}]}, "simulated_window_up_to_400_°C": {"rev-vdW-DF2": "none", "r²SCAN+rVV10": "none", "optB88-vdW": "none", "RPBE": "none", "agreement": "No functional has one.", "rev-vdW-DF2, if every adsorbate crowds every other": "none", "rev-vdW-DF2, if a metal atom can join or leave the film with one halogen, as at a kink": "none", "self-limited growth, without the window's other conditions": {"rev-vdW-DF2": "75 to 400 °C", "r²SCAN+rVV10": "100 to 400 °C", "optB88-vdW": "75 to 400 °C", "RPBE": "125 to 400 °C"}}}